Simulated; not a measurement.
{"material": "amorphous Hf₅₉Al₃₅Y₆ oxide", "family": "amorphous high-κ oxides", "design": {"base": "Hf", "second": "Y", "second_percent": 6, "third": "Al", "third_percent": 35, "fourth": null, "fourth_percent": 0, "nitrogen": 0}, "nominal_atomic_percent": {"Al": 12.52, "Hf": 21.11, "O": 64.22, "Y": 2.15}, "method": "The learned potential PET-MAD-S 1.6 cooled 6 melts of about 100 atoms (starting temperature 4000 to 4500 K) at 88 to 99 K/ps, with its pressure corrected to DFT's, to 45% of their starting temperature, and then to 300 K in a few ps. r²SCAN+rVV10 then relaxed each glass's atoms and volume at 0 K. Springs kept the hot anions from pairing. So fast a quench leaves more disorder than a real glass has, and the composition may really crystallise or unmix. VASP then calculated the cells in r²SCAN+rVV10 at one k-point, without spin. A cell counts as relaxed if no force is over 0.15 eV/Å. A learned potential proposes how the ions follow a strain or a field, and directions in which it slides are pinned. That can leave one cell's modulus a fifth too high. The moduli are Voigt's averages, an upper bound. Neighbours are counted within 1.32 times the cation's usual distance to its three nearest anions, and their means are over the cations. The mean bond length averages each kind of bond's median. The formation energy is from the elements' crystals and molecules, whose runs had their own cutoff and k-meshes, with no correction. The electrons' responses are plain r²SCAN's. The spectrum is of independent electrons on a finer mesh, with the empty bands raised by HSE06's shift. Tauc's line is fitted where α is 30,000 to 200,000 per cm, and no gap is given where it ends well below the cells' lowest transitions. The index is at 633 nm, from ε∞ in a finite field, with that spectrum's dispersion.", "check_against_measurements": {"summary": "Against measurements on dense films and bulk glasses of oxides and oxynitrides, this method's mean error, and its root-mean-square error in a change, were: density 1% low and 5% (45 cases); Young's modulus 18% low and 21% (29 cases); index 1% high and 3% (34 cases); dielectric constant κ 3% low and 37% (76 cases); Tauc gap 13% low and 23% (31 cases, and 1 with no value). Over amorphous materials of all sorts, they were 1% high and 2% for 50 bond lengths, and 1% high and 13% for 53 coordination numbers. No formation energy or thermal conductivity was compared.", "properties": {"density": {"bar": "met", "least_change_taken_as_resolved": "12%"}, "Young's modulus": {"bar": "missed, with an error in a change of 21% (23% among films), against a bar of 11% and 64% for predicting no change", "least_change_taken_as_resolved": "26%"}, "refractive index": {"bar": "missed, with an error in a change of 4.1% among films, against a bar of 3.5% and 19% for predicting no change", "least_change_taken_as_resolved": "7%"}, "dielectric constant κ": {"bar": "missed, with an error in a change of 37% (45% among films), against a bar of 15% and 90% for predicting no change", "least_change_taken_as_resolved": "57%"}, "Tauc gap": {"bar": "missed, with an error in a change of 23%, against a bar of 9% and 39% for predicting no change", "least_change_taken_as_resolved": "26%"}, "mean bond length": {"bar": "missed, with an error in a change of 2.7% among films, against a bar of 2% and 22% for predicting no change", "least_change_taken_as_resolved": "4%"}, "mean coordination number": {"bar": "missed, with an error in a change of 13% (15% among films), against a bar of 10% and 69% for predicting no change", "least_change_taken_as_resolved": "17%"}}}, "density_g_per_cm3": {"mean": 7.333, "standard_error": 0.084, "cells": 6}, "youngs_modulus_gpa": {"mean": 157.054, "standard_error": 6.139, "cells": 6}, "refractive_index": {"mean": 1.954, "standard_error": 0.012, "cells": 4}, "static_dielectric_constant": {"mean": 14.357, "standard_error": 0.66, "cells": 4}, "tauc_gap_ev": {"mean": 5.711, "standard_error": 0.058, "cells": 4}, "mean_coordination": {"mean": 5.794, "standard_error": 0.06, "cells": 6}, "mean_bond_length_angstrom": {"mean": 2.038, "standard_error": 0.005, "cells": 6}, "formation_energy_ev_per_atom": {"mean": -3.575, "standard_error": 0.009, "cells": 6}, "reuss_lower_bound_on_youngs_modulus_gpa": 146.701, "neighbours": {"Al": {"O": {"number": 4.653, "median_distance_angstrom": 1.817}}, "Hf": {"O": {"number": 6.325, "median_distance_angstrom": 2.101}}, "O": {"Al": {"number": 0.909, "median_distance_angstrom": 1.817}, "Hf": {"number": 2.076, "median_distance_angstrom": 2.101}, "Y": {"number": 0.245, "median_distance_angstrom": 2.325}}, "Y": {"O": {"number": 7.231, "median_distance_angstrom": 2.325}}}, "spectrum": {"note": "Near and below the gap it includes the defect states that so fast a quench leaves.", "photon_energy_ev": [4.7, 5.2, 5.7, 6.2, 6.7, 7.2, 7.7, 8.2, 8.7], "epsilon_2": [0.0, 0.0, 0.015, 0.288, 1.021, 2.131, 3.42, 4.066, 4.425]}, "notes_on_the_results": {"remarks": ["HSE06's highest filled and lowest empty levels at Γ, which may be a defect's, lie 5.65, 5.64, 5.68, 5.56 eV apart in the cells. It puts the six levels on each side of the gap 1.12 eV further apart, on average, than r²SCAN does.", "Tauc's line is fitted to the cells' mean r²SCAN spectrum of independent electrons, raised by that much, where α is 30,000 to 200,000 cm⁻¹. α first reaches 10,000 cm⁻¹ at 5.95 eV and 100,000 cm⁻¹ at 6.55 eV.", "The cells' own indices are 1.987, 1.956, 1.928, 1.946, and those cells' mean density is 7.349 g/cm³."]}, "run_times": ["melt and quench on the learned potential PET-MAD-S 1.6 (with VASP's single points, to correct its pressure), 6 runs (98 to 103 atoms): 3,078 to 6,313 s each on 4 vCPUs (AMD EPYC, Intel Xeon).", "r²SCAN+rVV10 relaxation in VASP, 6 runs (98 to 103 atoms): 428 to 1,404 s each on 16 vCPUs (AMD EPYC).", "r²SCAN response to a field in VASP, 4 runs (98 to 103 atoms): 696 to 3,084 s each on 16 vCPUs (AMD EPYC, Intel Xeon).", "r²SCAN+rVV10 force constants in VASP, 4 runs (98 to 103 atoms): 432 to 809 s each on 16 vCPUs (AMD EPYC, Intel Xeon).", "r²SCAN+rVV10 elastic constants in VASP, 6 runs (98 to 103 atoms): 824 to 1,510 s each on 16 vCPUs (AMD EPYC, Intel Xeon).", "HSE06 levels in VASP, 4 runs (98 to 103 atoms): 204 to 267 s each on 16 vCPUs (AMD EPYC, Intel Xeon).", "r²SCAN optical spectrum in VASP, 4 runs (98 to 103 atoms): 563 to 837 s each on 16 vCPUs (AMD EPYC, Intel Xeon)."]}